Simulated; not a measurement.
{"formula": "TlPr(SO4)2", "space_group": "R-3", "property": "band gap", "method": {"name": "HSE06, without phonons or spin–orbit coupling, but for the values that name the coupling", "program": "Our DFT code (and our DFT code for the ground state's spin–orbit coupling)", "known_error": "In our tests on 56 compounds of Tl, Pb or Bi, HSE06 without spin–orbit coupling missed the measured gap by 0.5 eV on average, and was usually too wide."}, "notes": ["HSE06's band edges were sought on its k-mesh, at points where the ground state's bands lie at or near their edges, and where its own levels pointed to a narrower gap. So a place that symmetry doesn't fix is usually taken from those bands, and is only rough.", "Real 4f levels can lie within the gap, and absorb light below it.", "In our tests on 16 gaps under 4 eV, HSE06 with the coupling was 0.2 eV narrower than measured on average, and it can be 1 eV narrower in an ionic crystal.", "Coordinates of k are in the reciprocal axes of the conventional cell.", "The remaining notes are on the crystal's structure and ground state.", "Pr is calculated as trivalent, with its 4f electrons held in the core, so their moment and levels are left out. Its PAW file is pslibrary's, regenerated with an added f projector that was set by agreement with VASP.", "Pr's filled 4f level can really lie above the anions' bands, and narrow the gap greatly. Pr₂O₃'s measured optical gap is 3.9 eV (quoted by Boust et al., arXiv:2110.00400), while in our test HSE06 gave 5.3 with Pr's 4f shell frozen."], "values": {"band_gap_eV": 6.57, "gap_type": "indirect", "valence_top_at": "near k = (0.54, −0.29, 1.33)", "conduction_bottom_at": "zone-boundary point k = (0, 0, 1.5)", "least_direct_gap_eV": 6.73, "least_direct_gap_at": "zone-boundary point k = (0.5, 0, 0.5)", "band_gap_with_spin_orbit_eV": 6.25, "least_direct_gap_with_spin_orbit_eV": 6.5}, "structure": {"cell": {"a": 5.231, "c": 23.976}, "sites": [["Tl", "3a", 0, 0, 0], ["Pr", "3b", 0, 0, 0.5], ["S", "6c", 0, 0, 0.2483], ["O", "6c", 0, 0, 0.3087], ["O", "18f", 0.0018, 0.2673, 0.2259]], "relaxed_in": "r²SCAN", "starting_structure": "a calculated one from the Alexandria database"}, "ground_state": {"method": "r²SCAN", "program": "Our DFT code, and our DFT code for spin–orbit coupling", "energy_above_hull_meV_per_atom": 22, "band_gap_eV": 5.7, "band_gap_with_spin_orbit_eV": 5.38, "magnetic_order_without_4f_moments": "none"}, "notes_on_the_results": {"notes": ["The gap with spin–orbit coupling is HSE06's, less the 0.32 eV that the coupling takes from the gap in r²SCAN on this structure. That is only an estimate. The least direct gap with it is estimated in the same way. HSE06 itself wasn't run with the coupling, which the build that ran it can't add with 4f electrons in the core.", "The remaining notes are on the crystal's structure and ground state.", "The earlier builds can't add it with PAW files that hold 4f electrons in the core. The two runs' gaps are 5.39 eV with the coupling and 5.71 eV without it, and the gap that is given adds that change to the ground state's own."]}, "run_times": {"this_property": ["Our DFT code, HSE06 single point with band energies (12 atoms, 32 k-points, bands at 1 k-point): 29 s on 16 vCPUs (Intel Xeon)."]}}